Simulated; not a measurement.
{"formula": "BaZrO3", "space_group": "Pm-3m", "property": "the elastic constants, and the bulk, shear and Young's moduli", "method": {"name": "small strains, starting from the crystal as relaxed in r²SCAN+D4", "program": "our DFT code", "run_in": "r²SCAN+D4", "as_run": ["Our DFT code strained the relaxed crystal, in r²SCAN+D4."], "in_general": "The cell is strained slightly along each independent direction, its atoms are relaxed, and the elastic constants are read from the stresses, in the ground state's own method and magnetic order. The moduli are Hill's means for a dense polycrystal at 0 K. They say how a perfect crystal gives at first, and nothing of when it yields or breaks. Our DFT code, VASP or ABINIT gives the forces and stresses, and our own scripts fit the constants to them. Outside our DFT code they also relax the atoms, and they correct VASP's stress for its cutoff."}, "notes": ["Our DFT code strained the relaxed crystal, in r²SCAN+D4."], "values": {"bulk_modulus_in_GPa": 165, "shear_modulus_in_GPa": 102, "Young's_modulus_in_GPa": 253}, "structure": {"cell": {"a": 4.198}, "sites": [["Ba", "1a", 0, 0, 0], ["Zr", "1b", 0.5, 0.5, 0.5], ["O", "3c", 0, 0.5, 0.5]], "relaxed_in": "r²SCAN+D4", "starting_structure": "a measured one from the Crystallography Open Database"}, "notes_on_the_results": {"notes": ["Elastic constants in GPa (atoms relaxed under strains of about 1%): C₁₁ = 324, C₁₂ = 85.7, C₄₄ = 91.6.", "A polycrystal, by Hill's mean: bulk modulus 165 GPa, shear modulus 102 GPa, Young's modulus 253 GPa, Poisson's ratio 0.24.", "A scan of these strained cells with the program dftd4 found no sharp step in D4."]}, "run_times": {"this_calculation": ["Our DFT code, r²SCAN+D4 relaxation in a fixed cell for the elastic constants, 3 runs (5 atoms, 256 k-points, 1 step): 4 to 21 s each on 4 vCPUs (Intel Xeon), summing to 31 s.", "dftd4, D4 dispersion coefficients under strain (5 atoms): 1 s on 4 vCPUs (Intel Xeon).", "Together these used 2.1 vCPU-minutes."]}}